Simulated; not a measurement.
{"material": "amorphous SiO₂/largely crystalline HfO₂ with an oxide layer of Dy, at 3.6×10¹⁴ cations/cm²", "family": "thinner and thicker dipole layers between amorphous silica and largely crystalline hafnia", "design": {"dopant": "Dy", "codopant": null, "share": 50, "cations": 4}, "added_cations_1e14_per_cm2": {"Dy": 3.63}, "method": "Learned potentials made this structure. NEP89 quenched the two films, and PET-MAD relaxed them, and then, with every mass set to 25 u, melted the middle of the stack at 5000 K, held it at 3200 K for 4.5 ps, cooled it to 1400 K in 9 ps and then to 100 K, and relaxed it. r²SCAN in our DFT code at 500 eV (PAW, Γ point, dipole correction) then relaxed it for up to 12 steps, towards 0.12 eV/Å. Atoms tagged 0 stayed where the potentials put them, and those tagged 2 moved as one body. The undoped stacks' and crystalline oxides' values were calculated beforehand in our DFT code, with the same PAW files. A threshold shift is the vacuum step of a blank, which is the same stack with a layer of HfO₂, less this stack's. The learned potential is poor for open 4f shells, so it melted Y in place of Dy, and only the DFT relaxation tells the two apart. There Dy is trivalent, with its 4f electrons held in the core, so their levels are left out of the gap. The blank's layer has as many cations as this one. What HSE06 adds to the blank is taken from a blank with eight. No cell was tested for whether bonds still join the silica to the hafnia.", "check_against_measurements": "At this dose the method failed its check. With La, Al and Y, mean shifts from the blank were 0.165 V off, where predicting no shift gives 0.166, though the three came out in the measured order. From the stack with no layer, which wasn't the check's zero, they were 0.05 V off. The measured values were interpolated or scaled from other doses, and the other elements and quantities are unchecked at this one. Measured with Dy alone, in other stacks: about −0.25 V from a 1 nm cap, of which an unknown share reached the interface (Van Elshocht et al., Journal of Vacuum Science and Technology B 27, 209, 2009).", "limits": "There is no silicon channel, gate metal or fixed charge, and the layer was put at the interface by hand. The potentials have no explicit long-range electrostatics. PET-MAD's energies favour large dipoles more than r²SCAN's do, so it probably exaggerates differences between layers. The slab's free faces can set its gap. The melt's height is fixed by an assumed volume for each oxide, which the added thickness mostly repeats.", "note": "This is one small glass. Its step scatters from glass to glass by 0.6 to 1.2 V, depending on the layer, so only the mean of many is a prediction. A state's shares are as our DFT code divides it among the atoms, and another division would give other shares.", "caution": "Some of these results are doubtful; see the notes after them.", "zero_of_the_shifts": "The blank only adds HfO₂ to HfO₂, which should shift nothing, yet its vacuum step lies 0.21 ± 0.05 V from that of the stack with no layer, for an unknown cause. So the zero of these shifts is unsure by about that much, and those from the blank were mostly more negative than the measured ones. This layer's mean shift is negative from the blank and positive from the stack with no layer, so the calculation doesn't show which way it moves a threshold.", "threshold_shift_of_all_cells_V": {"mean": -0.096, "standard_error": 0.072, "cells": 127, "mean_from_the_stack_with_no_layer": 0.116}, "r2SCAN": {"vacuum_step_hafnia_less_silica_eV": -1.402, "slab_gap_eV": 4.227, "highest_filled_state_shares": {"O": 0.95, "Si": 0.0, "Hf": 0.05, "Dy": 0.0}, "lowest_empty_state_shares": {"O": 0.46, "Si": 0.0, "Hf": 0.5, "Dy": 0.04}, "threshold_shift_V": 0.485, "largest_force_left_eV_per_angstrom": 0.106, "dopants": {"Dy": {"effective_coordination_number": 5.44, "oxygen_bond_angstrom": 2.277, "share_of_its_oxygens_on_Si": 0.29, "share_of_its_oxygens_on_Hf": 0.76}}, "Si_O_Si_bridges": 45, "oxygens_on_one_Si": 6, "O_O_bonds": 0}, "structure_from_the_learned_potentials": {"cell_angstrom": [10.5, 10.5, 28.0], "elements": "O Si O O O O O O Si Si O O O Si O O O Si O O Si O O O Si Si O Si Si Si Si O O O O O O Si Si O Si O Si O O O O O Si Si O O O Si O O O Si O O Si O Si O O Si Si O O O O O Hf O O O Hf O O O O O O O O O Hf O Hf O O O O O O O Hf O O O O O Hf O Hf O O O Hf O Hf Hf Hf O O O Hf O Hf Hf O O O Hf Hf O Hf O Hf O O Hf O O O Hf O Hf Hf Hf O Hf O O O O O O Dy Dy O Dy Dy O", "tags": "1100001100011111010100011011000110001000100101011100010010010101011010002121112222112222121221221112211112122222121211112112212221221111121221111111111111", "positions_angstrom": [[9.478, 5.196, 12.863], [0.819, 1.076, 9.588], [7.84, 9.416, 5.964], [8.157, 5.403, 7.753], [1.144, 0.239, 6.211], [3.814, 4.537, 5.951], [6.157, 8.983, 10.803], [6.673, 0.873, 10.017], [5.002, 1.686, 6.486], [2.759, 5.348, 6.914], [5.724, 2.92, 5.74], [4.083, 0.684, 11.89], [4.18, 10.231, 9.555], [3.285, 10.17, 10.903], [6.983, 4.915, 11.978], [5.429, 7.083, 12.567], [7.448, 3.324, 9.262], [8.425, 5.51, 11.616], [1.737, 1.59, 8.333], [3.676, 8.785, 11.7], [8.158, 5.497, 6.126], [0.932, 2.723, 6.013], [3.029, 6.828, 6.332], [9.076, 4.982, 10.219], [0.587, 5.745, 12.562], [9.995, 9.21, 9.016], [9.714, 8.915, 10.546], [1.276, 3.041, 11.805], [6.322, 9.556, 6.53], [4.019, 7.942, 6.948], [8.679, 4.283, 8.804], [5.157, 5.709, 10.337], [0.434, 7.164, 11.835], [1.177, 5.092, 6.813], [6.14, 9.698, 8.148], [0.122, 8.522, 5.968], [0.643, 2.559, 13.216], [4.744, 5.787, 8.81], [5.435, 4.437, 6.195], [9.903, 0.354, 9.066], [5.488, 5.565, 11.916], [5.652, 0.36, 5.87], [0.051, 3.935, 6.59], [4.518, 4.745, 12.859], [9.838, 3.474, 7.985], [5.187, 2.84, 10.61], [8.956, 8.503, 8.004], [1.761, 0.06, 10.532], [9.578, 8.085, 11.905], [6.193, 2.306, 9.429], [4.578, 7.365, 8.384], [5.369, 8.294, 6.116], [9.338, 4.465, 5.637], [5.288, 8.666, 12.13], [8.583, 6.984, 5.726], [2.973, 9.179, 6.857], [0.495, 2.313, 10.575], [1.333, 9.26, 6.814], [5.412, 1.902, 8.031], [2.855, 2.827, 11.742], [9.041, 8.372, 6.382], [5.751, 9.366, 13.508], [1.845, 1.586, 6.713], [8.294, 7.11, 11.612], [5.596, 4.886, 7.757], [4.35, 2.293, 11.915], [5.803, 10.057, 9.643], [3.397, 1.702, 6.303], [1.149, 5.885, 14.032], [3.217, 5.222, 8.496], [0.969, 8.95, 8.371], [6.674, 5.241, 5.496], [6.407, 7.615, 22.078], [9.197, 1.188, 15.513], [10.363, 5.877, 22.451], [1.024, 10.327, 14.842], [7.263, 6.19, 16.626], [9.234, 5.858, 18.843], [2.305, 9.373, 22.498], [5.11, 9.364, 22.447], [2.623, 4.117, 20.674], [10.404, 4.128, 20.488], [0.612, 8.804, 16.963], [3.02, 2.7, 15.202], [2.305, 5.867, 22.492], [7.879, 0.618, 20.687], [6.405, 0.616, 22.074], [7.551, 9.369, 22.504], [10.254, 4.156, 18.19], [10.41, 0.62, 20.491], [3.642, 9.444, 15.016], [10.355, 2.38, 22.442], [2.629, 0.618, 20.683], [0.156, 3.508, 16.099], [5.16, 7.61, 20.489], [7.882, 7.622, 20.693], [2.269, 9.798, 16.38], [6.737, 0.432, 16.837], [6.344, 5.893, 18.373], [5.153, 4.114, 20.481], [2.299, 2.372, 22.493], [4.089, 2.341, 18.868], [5.407, 0.699, 18.345], [8.912, 9.1, 18.826], [0.61, 1.845, 15.06], [10.412, 7.634, 20.498], [1.171, 4.643, 11.575], [7.876, 4.124, 20.681], [3.743, 5.867, 20.964], [7.546, 2.369, 22.493], [8.994, 5.872, 20.977], [1.156, 4.121, 22.071], [2.664, 5.694, 17.074], [5.158, 0.611, 20.486], [8.909, 7.304, 16.273], [5.108, 5.86, 22.443], [4.885, 7.584, 18.341], [6.228, 2.736, 15.612], [10.026, 7.692, 18.265], [4.748, 3.989, 14.769], [5.104, 2.368, 22.44], [6.158, 5.612, 15.116], [8.323, 4.416, 16.646], [1.161, 7.622, 22.081], [1.156, 0.621, 22.076], [3.82, 5.858, 18.833], [3.745, 9.368, 20.97], [7.551, 5.866, 22.502], [8.989, 2.373, 20.968], [4.399, 9.443, 18.848], [10.361, 9.38, 22.462], [3.74, 2.368, 20.963], [5.958, 7.844, 16.669], [6.59, 2.474, 18.421], [3.233, 7.695, 17.093], [7.871, 2.243, 16.757], [4.019, 0.694, 16.881], [6.401, 4.117, 22.069], [2.87, 2.473, 17.19], [8.998, 9.373, 20.982], [2.63, 7.62, 20.686], [5.466, 4.081, 18.525], [9.18, 2.546, 18.478], [0.671, 6.015, 17.097], [1.441, 1.139, 16.941], [5.063, 2.354, 13.377], [9.403, 8.803, 13.318], [1.808, 3.952, 18.075], [10.024, 5.41, 15.253], [5.206, 0.606, 14.857], [3.479, 5.7, 15.269], [4.647, 7.5, 14.868], [9.569, 9.438, 15.335], [4.268, 4.12, 16.95]]}, "structure_after_r2SCAN": {"cell_angstrom": [10.5, 10.5, 28.0], "elements": "O Si O O O O O O Si Si O O O Si O O O Si O O Si O O O Si Si O Si Si Si Si O O O O O O Si Si O Si O Si O O O O O Si Si O O O Si O O O Si O O Si O Si O O Si Si O O O O O Hf O O O Hf O O O O O O O O O Hf O Hf O O O O O O O Hf O O O O O Hf O Hf O O O Hf O Hf Hf Hf O O O Hf O Hf Hf O O O Hf Hf O Hf O Hf O O Hf O O O Hf O Hf Hf Hf O Hf O O O O O O Dy Dy O Dy Dy O", "tags": "1100001100011111010100011011000110001000100101011100010010010101011010002121112222112222121221221112211112122222121211112112212221221111121221111111111111", "positions_angstrom": [[9.485, 5.182, 12.813], [0.809, 1.082, 9.577], [7.84, 9.416, 5.964], [8.157, 5.403, 7.753], [1.144, 0.239, 6.211], [3.814, 4.537, 5.951], [6.133, 8.931, 10.761], [6.662, 0.857, 10.022], [5.002, 1.686, 6.486], [2.759, 5.348, 6.914], [5.724, 2.92, 5.74], [4.061, 0.64, 11.876], [4.167, 10.225, 9.538], [3.261, 10.139, 10.877], [6.989, 4.855, 11.983], [5.375, 7.002, 12.519], [7.448, 3.324, 9.262], [8.411, 5.483, 11.592], [1.737, 1.59, 8.333], [3.65, 8.736, 11.643], [8.158, 5.497, 6.126], [0.932, 2.723, 6.013], [3.029, 6.828, 6.332], [9.09, 4.971, 10.209], [0.585, 5.772, 12.524], [9.995, 9.21, 9.016], [9.66, 8.927, 10.534], [1.246, 3.056, 11.751], [6.322, 9.556, 6.53], [4.019, 7.942, 6.948], [8.679, 4.283, 8.804], [5.214, 5.674, 10.307], [0.384, 7.171, 11.78], [1.177, 5.092, 6.813], [6.14, 9.698, 8.148], [0.122, 8.522, 5.968], [0.565, 2.576, 13.133], [4.744, 5.787, 8.81], [5.435, 4.437, 6.195], [9.903, 0.354, 9.066], [5.489, 5.486, 11.883], [5.652, 0.36, 5.87], [0.051, 3.935, 6.59], [4.478, 4.637, 12.746], [9.838, 3.474, 7.985], [5.166, 2.813, 10.586], [8.956, 8.503, 8.004], [1.74, 0.06, 10.522], [9.516, 8.07, 11.87], [6.197, 2.294, 9.422], [4.578, 7.365, 8.384], [5.369, 8.294, 6.116], [9.338, 4.465, 5.637], [5.257, 8.583, 12.071], [8.583, 6.984, 5.726], [2.973, 9.179, 6.857], [0.461, 2.345, 10.518], [1.333, 9.26, 6.814], [5.412, 1.902, 8.031], [2.808, 2.757, 11.685], [9.041, 8.372, 6.382], [5.735, 9.263, 13.449], [1.845, 1.586, 6.713], [8.246, 7.077, 11.571], [5.596, 4.886, 7.757], [4.31, 2.258, 11.869], [5.789, 10.044, 9.637], [3.397, 1.702, 6.303], [1.1, 5.939, 14.007], [3.217, 5.222, 8.496], [0.969, 8.95, 8.371], [6.674, 5.241, 5.496], [6.337, 7.477, 21.905], [9.148, 1.101, 15.402], [10.294, 5.739, 22.278], [0.952, 10.239, 14.715], [7.197, 6.086, 16.493], [9.147, 5.739, 18.69], [2.235, 9.235, 22.326], [5.04, 9.226, 22.275], [2.554, 3.98, 20.502], [10.334, 3.991, 20.315], [0.571, 8.672, 16.834], [2.844, 2.585, 15.075], [2.236, 5.729, 22.32], [7.81, 0.481, 20.514], [6.336, 0.478, 21.902], [7.482, 9.231, 22.332], [10.18, 4.035, 18.054], [10.341, 0.482, 20.318], [3.567, 9.342, 14.858], [10.286, 2.242, 22.269], [2.56, 0.48, 20.51], [0.073, 3.413, 15.976], [5.091, 7.472, 20.317], [7.812, 7.485, 20.521], [2.203, 9.686, 16.219], [6.662, 0.308, 16.65], [6.249, 5.748, 18.212], [5.083, 3.977, 20.309], [2.23, 2.234, 22.32], [4.03, 2.198, 18.709], [5.338, 0.556, 18.177], [8.837, 8.972, 18.64], [0.579, 1.762, 14.935], [10.342, 7.496, 20.326], [1.208, 4.667, 11.563], [7.806, 3.986, 20.509], [3.674, 5.729, 20.792], [7.477, 2.231, 22.32], [8.924, 5.735, 20.805], [1.086, 3.983, 21.898], [2.585, 5.552, 16.914], [5.089, 0.473, 20.314], [8.858, 7.179, 16.14], [5.039, 5.722, 22.27], [4.801, 7.448, 18.18], [6.155, 2.666, 15.546], [9.972, 7.562, 18.119], [4.685, 3.888, 14.676], [5.035, 2.23, 22.268], [6.086, 5.502, 15.001], [8.242, 4.295, 16.537], [1.092, 7.485, 21.908], [1.087, 0.484, 21.903], [3.731, 5.722, 18.666], [3.676, 9.23, 20.797], [7.482, 5.728, 22.33], [8.92, 2.235, 20.795], [4.302, 9.311, 18.669], [10.292, 9.243, 22.289], [3.67, 2.231, 20.791], [5.901, 7.74, 16.541], [6.529, 2.316, 18.299], [3.184, 7.548, 16.901], [7.818, 2.132, 16.632], [3.957, 0.584, 16.711], [6.332, 3.979, 21.897], [2.782, 2.335, 17.065], [8.928, 9.235, 20.809], [2.561, 7.482, 20.514], [5.411, 3.925, 18.358], [9.116, 2.417, 18.342], [0.6, 5.89, 16.987], [1.355, 1.006, 16.835], [5.02, 2.284, 13.332], [9.309, 8.778, 13.274], [1.726, 3.816, 17.941], [9.946, 5.316, 15.148], [5.158, 0.484, 14.731], [3.416, 5.566, 15.122], [4.568, 7.395, 14.771], [9.495, 9.369, 15.29], [4.169, 3.977, 16.81]]}, "notes_on_the_results": {"known_limit": "Where our DFT code holds a lanthanide's 4f shell in the core, it uses pslibrary's PAW files with an added f projector. That projector was set by agreement with VASP, so a repeat in VASP isn't wholly independent. "}, "run_times": ["melt and quench of 2 cells with the learned potential PET-MAD, 64 runs (154 atoms): 2,453 to 8,651 s each on 4 vCPUs (AMD EPYC, Intel Xeon).", "r²SCAN relaxation in our DFT code, 128 runs (154 atoms): 119 to 1,497 s each on 16 vCPUs (AMD EPYC, Intel Xeon).", "HSE06 single point in our DFT code, 4 runs (154 atoms): 420 to 805 s each on 16 vCPUs (AMD EPYC, Intel Xeon)."]}